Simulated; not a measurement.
{"defect": "B in place of Si", "passivant": "H", "place": "7.7 Å into the Si from interface 1, Si(001) under Si₄O₅N₂", "stack": "Si₄O₅N₂ on Si(001)", "series": ["H beside B on the Si site of Si in a stack of Si₄O₅N₂ on Si(001), by its depth at interface 1, Si(001) under Si₄O₅N₂"], "model": "The clean cell has 236 atoms and is 11.5 × 11.5 Å in the plane. It repeats 18 Å of Si and 11 Å of amorphous Si₄O₅N₂, with no vacuum. In the plane the Si has r²SCAN's lattice constant (a = 5.444 Å). The film is one small, fully bonded network of about 2.4 g/cm³, which stands in for the glass. The channel's atoms with one, two and three bonds to O or N number 4, 4 and 1 at interface 1, and 4, 5 and 3 at interface 2. The cell is one of 48 networks that were annealed by switching bonds under a model of springs, with six H atoms on chosen sorts of site. The learned potential PET-MAD relaxed the lowest, and r²SCAN chose among eight for a low energy, a clean gap, a small field in the channel and a usual density. The cell was aged until 47 anneals and pushes with PET-MAD proposed nothing that r²SCAN put 0.01 eV lower. r²SCAN then relaxed its atoms and its period. A real interface has many local structures, and this is only one.", "method": "Plane-wave PAW DFT in our DFT code, with waves that fade out about a cutoff of 510 eV and end at 561, the one k-point (¼, ¼, ¼) and 0.01 eV of Gaussian smearing. The meta-GGA r²SCAN and the screened hybrid HSE06 each relaxed all the atoms, at a fixed lattice. The learned potential PET-MAD, which knows no charge, relaxed 46 starts of the bare defect and 74 with the passivant, and proposed their forms. Rough neutral single points, and then the relaxed states' orbitals, suggested which charges could be stable with the Fermi level between about -0.3 and 1.4 eV on HSE06's scale below. No charge past ±4 was tried, nor past ±2 in a cell that differs from the clean one only by an O atom or an added H. r²SCAN relaxed the likeliest forms, and any that were built by rule, with the charge +1, 0 or −1 when bare and 0, −1 or −2 with the passivant. In each charge that the bare defect or the passivated one held, it also relaxed any new form among the lowest two that another learned potential found from those forms and 32 or more distortions. For the bare and the passivated defect that search had two rounds, whose starts and forms are counted together, repeats included. The second had more and other distortions, and handed up to twice as many forms to r²SCAN. HSE06 relaxed the lowest of them, and further starts. Each charge's lowest state was then solved again with a free spin and a search for lower electronic states. A charge counts only if it stays at the defect, and its periodic images are removed by this study's own solution of Komsa and Pasquarello's model for layered dielectrics. The single points are only of the charges that HSE06 holds. So small a cell can't show a shallow level. A layer's band edges are calculated apart, in the same functional on a k-mesh, and lined up by the potential at its inner atoms. They are the bulk material's, and lack a thin layer's confinement, though a monolayer's are those of the lone sheet. A crystal's have r²SCAN's shift from spin–orbit coupling, which nothing else has, and a glass's lie in the tails of its bands. No energy has vibrations or temperature.", "known_errors": "Against 10 measured activation energies of H₂'s reaction with dangling bonds and of the H's loss, with zero-point terms, HSE06 was 0.35 eV off on average (16% of their size). That missed our marks, but beat predicting no change between like cases. The others' mean misses were: HISS 0.36 eV (17%), r²SCAN 0.39 eV (18%). At the Si and Ge of a channel, its barriers counted from H₂ in the gas were on average 0.33 eV too low (21%), and its energies to free an H atom 0.48 eV too high (18%). Some of the measured barriers count from H₂ dissolved in the oxide, which could move that first error by 0.1 eV (6%) either way. Those are all in Si, SiGe, SiC or SiO₂, and no other material's, passivant's or step's energy was checked. r²SCAN's anharmonic X–H stretches were on average 2.6% from 12 measured ones, some of them on free surfaces. That failed our check, as it did no better between like cases than predicting no change. Against 10 measured levels of dangling bonds at Si and SiC under SiO₂, HSE06 was 0.58 eV off on average (28% of the gap). That failed our check, as it did no better between like cases than predicting no change. On Si its +1/0 levels were on average 0.31 eV too low (28%), and its 0/−1 levels 0.13 eV too high (12%). On SiC those of a C adatom over a second-layer C, which may not be the measured centre, were 2.01 eV too high (62%). Against 46 measured levels of main-group defects in bulk crystals, placed in the middle of such stacks' channels, HSE06 gave a value for 43, and was 0.13 eV off on average (7% of the gap). That missed our marks, but beat predicting no change between like cases. Against 24 measured levels of transition metals placed likewise, HSE06 was 0.18 eV off on average (13% of the gap). That passed our check. Against 9 measured levels in insulators, which are less surely assigned, HSE06 gave a value for 7, and was 0.54 eV off on average (8% of the insulator's calculated gap), mostly too low. That missed our marks, but beat predicting no change between like cases. Against 36 measured valence offsets at insulators, HSE06 was 0.73 eV off on average (36% of their size), mostly too low. That missed our marks, but beat predicting no change between like cases. HSE06's isotropic hyperfine couplings were a median of 22% from 9 measured ones. That missed our marks, but beat predicting no change between like cases. A 4×4 k-mesh moved r²SCAN's formation energies of seven defects by up to 0.03 eV (about 1%) in a stack on Si that is 12 Å wide, and a Si vacancy's by 0.18 eV (about 5%) in one of 11 Å. The search for forms had one round unless the method says two, and it can miss a lower one, above all in a glass. After one round, a harder search put some charge over 0.1 eV lower in r²SCAN in 18 of 70 random defects, by 0.55 eV on average (19% of those formation energies) and up to 1.3. After two, a third round did so in 8 of 50 others, by 0.47 eV on average (23% of those formation energies) and up to 1.0. A state with fewer than two unpaired electrons had our DFT code's light search for lower electronic states, and its standard one lowered none of 180 such states. In 139 defects, VASP's r²SCAN levels on the same structures differed by 0.02 eV on average (0.8% of the first layer's HSE06 gap). In 73 cases drawn at random, a wider search from another seed found a passivated form over 0.1 eV lower in r²SCAN for 21, by up to 3.44 eV (74% of its binding energy). In 69 cases, VASP's r²SCAN binding energy on the same structures differed by 0.03 eV on average (0.5%).", "notes": ["In HSE06's charge −2 the passivant isn't bonded to B237, as it is in the rest. A level between the two sorts moves the passivant, which may have a barrier.", "The lone interstitial: In HSE06's charge +1 it brings the new bonds Si75–H237 and Si84–H237. In HSE06's charge −1 it brings the new bond Si75–H237.", "Bare: None of the other charges that were tried gave HSE06 a deep level in that range. This cell can't show a shallow level.", "With the passivant: At a level outside the gap of Si, one of the two charges would in time give its carrier to those bands. It stays at the defect here, since this thin cell's gap is wider or its own atoms hold it.", "The interstitial H that some binding energies count from isn't at the named place in every charge. In HSE06 its charge −1 lies 7.4 Å into the Si."], "conventions": "Edges, levels and orbitals count from each functional's own valence edge of Si, where that layer comes nearest to the bare defect, though a lone interstitial inside that layer counts from the edge at its own place. A built-in field makes that edge vary with depth, which moves any energy that changes the charge. A binding energy is what it takes to remove the passivant, and a reaction energy is negative where passivation gives energy off. An energy at an edge or at mid-gap has the Fermi level there in Si, and each defect in its lowest held charge. Atoms keep their numbers in the clean stack, added ones follow those, and z runs across the layers. Each near atom is at its periodic image nearest the defect, so a bond may cross the cell's edge. An IAO charge is an atom's charge in our DFT code's intrinsic atomic orbitals.", "band_edges_eV": {"HSE06": {"Si": {"valence": 0.0, "conduction": 1.13}, "amorphous Si₄O₅N₂": {"valence": -2.52, "conduction": 3.49}}, "HISS": {"Si": {"valence": 0.0, "conduction": 1.41}, "amorphous Si₄O₅N₂": {"valence": -2.85, "conduction": 4.02}}, "TASK": {"Si": {"valence": 0.0, "conduction": 1.0}, "amorphous Si₄O₅N₂": {"valence": -2.4, "conduction": 4.22}}, "r²SCAN": {"Si": {"valence": 0.0, "conduction": 0.76}, "amorphous Si₄O₅N₂": {"valence": -2.12, "conduction": 2.92}}, "G₀W₀ from HSE06, in the bulk crystal, on HSE06's scale, with no like correction to the defect's levels": {"known_error": "G₀W₀'s edges aren't shown to be better than the hybrids'. It has no vertex terms or vibrations, its gap of Si is 1.41 eV, or 26% over the 1.12 measured at room temperature, and a start from r²SCAN made seven crystals' gaps 6 to 15% narrower.", "Si": {"valence": -0.55, "conduction": 0.86}}}, "binding_energy_eV": {"against a free H atom": {"with both in charge −1": {"HSE06": 1.01, "HISS": 1.01, "r²SCAN": 1.2}, "at the valence edge": {"HSE06": 2.36, "HISS": 2.66, "r²SCAN": 2.22}, "at mid-gap": {"HSE06": 1.8, "HISS": 1.96, "r²SCAN": 1.84}, "at the conduction edge": {"HSE06": 1.23, "HISS": 1.25, "r²SCAN": 1.46}}, "against interstitial H, as found at one place 5.5 Å into the Si": {"at the valence edge, where HSE06 gives that the charge +1": {"HSE06": 0.8, "r²SCAN": 0.79}, "at mid-gap, where HSE06 gives that the charge +1": {"HSE06": 0.8, "r²SCAN": 0.79}, "at the conduction edge, where HSE06 gives that the charge −1": {"HSE06": 0.22, "r²SCAN": 0.48}}}, "reaction_energy_at_mid-gap_eV": {"exchanging atoms with H₂ molecules": {"HSE06": 0.47, "HISS": 0.31, "r²SCAN": 0.5}}, "effect on the gap of Si": {"bare, it has the charge −1 across the gap, as a fixed charge or an ionised acceptor; with the passivant, it is neutral across the gap": ["HSE06", "HISS", "TASK", "r²SCAN"]}, "lowest_held_charges_as_the_Fermi_level_rises_through_that_gap": {"bare": {"HSE06": ["−1"], "HISS": ["−1"], "TASK": ["−1"], "r²SCAN": ["−1"]}, "passivated": {"HSE06": ["0"], "HISS": ["0"], "TASK": ["0"], "r²SCAN": ["0"]}}, "charge_transition_levels_eV": {"bare": "No deep level was found.", "passivated": {"0/−1": {"HSE06": 1.35, "HISS": 1.65, "TASK": 1.19, "r²SCAN": 1.02}, "−1/−2": {"HSE06": 1.38, "HISS": 1.79, "TASK": 1.32, "r²SCAN": 1.23}}}, "agreement_of_the_functionals": {"spread_of_the_binding_energy_at_mid-gap": "0.16 eV, or 9% of HSE06's binding energy", "all_give_the_reaction_with_the_elements_one_sign": true}, "bare_at_mid-gap_in_HSE06": [{"charge": "−1", "net_spin_moment_mu_B": 0, "atoms": [{"atom": "B237", "bonds_angstrom": {"Si58": 2.075, "Si75": 2.08, "Si74": 2.098, "Si59": 2.105}, "bond_angles_degrees": [108.9, 108.9, 109.0, 109.3, 110.2, 110.4], "iao_charge": -0.78}], "new_bonds_angstrom": {"Si58–B237": 2.07, "Si59–B237": 2.1, "Si74–B237": 2.1, "Si75–B237": 2.08}, "largest_move_of_a_host_atom_angstrom": {"within 5 Å": 0.27, "beyond": 0.06}, "included_correction_for_periodic_images_eV": 0.06}], "passivated_in_HSE06": [{"charge": "0", "net_spin_moment_mu_B": 0, "atoms": [{"atom": "B237", "bonds_angstrom": {"H238": 1.346, "Si75": 2.061, "Si58": 2.061, "Si59": 2.092}, "bond_angles_degrees": [101.6, 101.9, 104.9, 114.6, 114.8, 116.2], "iao_charge": -0.59}, {"atom": "H238", "bonds_angstrom": {"B237": 1.346, "Si74": 1.618}, "bond_angles_degrees": [177.9], "iao_charge": -0.03}], "new_bonds_angstrom": {"Si58–B237": 2.06, "Si59–B237": 2.09, "Si74–H238": 1.62, "Si75–B237": 2.06, "B237–H238": 1.35}, "largest_move_of_a_host_atom_angstrom": {"within 5 Å": 0.27, "beyond": 0.06}, "included_correction_for_periodic_images_eV": 0.0, "near_atoms_angstrom": {"B237": [0.54, 0.02, -0.4], "H238": [-0.54, -0.02, 0.4], "Si74": [-1.86, -0.02, 1.34], "Si75": [2.07, 0.06, 0.99], "Si59": [0.37, -1.77, -1.46], "Si58": [0.33, 1.75, -1.49], "Si65": [-3.62, 0.01, -0.22], "Si83": [-1.64, -2.03, 2.54], "Si82": [-1.6, 1.93, 2.65], "Si86": [2.13, -1.85, 2.32], "Si47": [-1.57, -1.92, -2.83], "Si68": [0.29, 3.76, -0.2], "Si46": [-1.61, 1.86, -2.87], "Si69": [0.32, -3.84, -0.22], "Si84": [2.2, 1.9, 2.58], "Si48": [2.24, 1.89, -2.89], "Si71": [4.12, 0.0, -0.19], "Si50": [2.27, -1.94, -2.89], "Si95": [0.32, -1.9, 3.84]}}, {"charge": "−1", "net_spin_moment_mu_B": 1, "atoms": [{"atom": "B237", "bonds_angstrom": {"H238": 1.282, "Si75": 2.038, "Si58": 2.039, "Si59": 2.063}, "bond_angles_degrees": [101.8, 103.1, 103.9, 114.2, 114.3, 116.9], "iao_charge": -0.74}, {"atom": "H238", "bonds_angstrom": {"B237": 1.282, "Si74": 1.81}, "bond_angles_degrees": [176.0], "iao_charge": 0.01}, {"atom": "Si74", "bonds_angstrom": {"H238": 1.81, "Si83": 2.314, "Si65": 2.322, "Si82": 2.325}, "bond_angles_degrees": [98.4, 102.7, 103.1, 115.3, 116.1, 117.2], "iao_charge": 0.02, "iao_charge_in_the_clean_stack": 0.0}], "new_bonds_angstrom": {"Si58–B237": 2.04, "Si59–B237": 2.06, "Si74–H238": 1.81, "Si75–B237": 2.04, "B237–H238": 1.28}, "largest_move_of_a_host_atom_angstrom": {"within 5 Å": 0.37, "beyond": 0.08}, "hirshfeld_spins": {"Si74": 0.29, "B237": 0.11}, "hyperfine_couplings_MHz": [{"atom": "Si74", "isotope": "Si-29", "isotropic": -169.3, "principal_values": [-255.6, -126.4, -125.8]}, {"atom": "B237", "isotope": "B-11", "isotropic": 85.8, "principal_values": [76.2, 77.0, 104.1]}, {"atom": "Si91", "isotope": "Si-29", "isotropic": -48.8, "principal_values": [-51.7, -48.7, -46.0]}, {"atom": "H238", "isotope": "H-1", "isotropic": -12.6, "principal_values": [-29.7, -29.4, 21.2]}], "localised_orbitals": [{"eV": 1.22, "spin": "up", "filling": 1.0, "share_on_the_near_atoms": 0.64, "largest_shares": {"Si74": 0.24, "B237": 0.09, "H238": 0.09}}], "included_correction_for_periodic_images_eV": 0.06}, {"charge": "−2", "net_spin_moment_mu_B": 0, "atoms": [{"atom": "B237", "bonds_angstrom": {"Si74": 2.069, "Si59": 2.072, "Si58": 2.074, "Si75": 2.08}, "bond_angles_degrees": [97.6, 111.0, 111.2, 111.8, 112.1, 112.4], "iao_charge": -0.82}, {"atom": "H238", "bonds_angstrom": {"Si75": 1.659}, "iao_charge": -0.23}], "new_bonds_angstrom": {"Si58–B237": 2.07, "Si59–B237": 2.07, "Si74–B237": 2.07, "Si75–B237": 2.08, "Si75–H238": 1.66}, "largest_move_of_a_host_atom_angstrom": {"within 5 Å": 0.45, "beyond": 0.11}, "localised_orbitals": [{"eV": 0.76, "spin": "both", "filling": 1.0, "share_on_the_near_atoms": 0.65, "largest_shares": {"Si86": 0.17, "H238": 0.13, "Si75": 0.08, "B237": 0.06}}], "included_correction_for_periodic_images_eV": 0.24}], "hydrogen's_vibrations_in_r²SCAN": {"charge": "0", "harmonic_modes_of_its_H_with_all_other_atoms_held_per_cm": [403, 421, 1921], "their_zero_point_energy_eV": {"H": 0.17, "D": 0.12}}, "higher_forms_with_the_passivant": {"charge 0": {"r²SCAN": [{"eV_higher": 0.08, "net_spin_moment_mu_B": 0, "new_bonds_angstrom": {"Si58–H238": 1.61, "Si59–B237": 2.09, "Si74–B237": 2.09, "Si75–B237": 2.07, "B237–H238": 1.33}}, {"eV_higher": 0.31, "net_spin_moment_mu_B": 0, "new_bonds_angstrom": {"Si58–B237": 2.08, "Si59–B237": 2.12, "Si74–B237": 2.04, "Si74–H238": 1.65, "Si75–B237": 2.09, "Si82–H238": 1.58}, "broken_bonds_angstrom": {"Si74–Si82": 3.2}}]}, "charge −1": {"r²SCAN": [{"eV_higher": 0.13, "net_spin_moment_mu_B": 1, "new_bonds_angstrom": {"Si58–B237": 2.06, "Si59–B237": 2.06, "Si74–B237": 2.06, "Si75–H238": 1.73, "B237–H238": 1.3}}, {"eV_higher": 0.61, "net_spin_moment_mu_B": 1, "new_bonds_angstrom": {"Si58–B237": 2.09, "Si59–B237": 2.08, "Si74–B237": 2.08, "Si75–B237": 2.13, "Si75–H238": 1.58}}, {"eV_higher": 0.69, "net_spin_moment_mu_B": 1, "new_bonds_angstrom": {"Si58–B237": 2.08, "Si59–B237": 2.1, "Si74–B237": 2.1, "Si74–H238": 1.62, "Si75–B237": 2.07}}]}, "charge −2": {"r²SCAN": [{"eV_higher": 0.08, "net_spin_moment_mu_B": 0, "new_bonds_angstrom": {"Si58–B237": 2.07, "Si59–B237": 2.08, "Si74–B237": 2.1, "Si74–H238": 1.65, "Si75–B237": 2.06}}]}}, "run_times": ["r²SCAN relaxation in our DFT code, 33 runs (236 to 237 atoms): 60 to 641 s each on 16 vCPUs (AMD EPYC, AMD EPYC 9755, AMD EPYC 9R45, Intel Xeon, Intel Xeon 6975P-C).", "search of the defect's forms with the learned potential PET-MAD, 6 runs (236 to 237 atoms): 259 to 374 s each on 16 vCPUs (AMD EPYC, Intel Xeon).", "r²SCAN single point with a search for lower states in our DFT code, 4 runs (236 to 237 atoms): 93 to 255 s each on 16 vCPUs (AMD EPYC, Intel Xeon).", "r²SCAN rough single points on the proposed forms in our DFT code, 18 runs (236 to 237 atoms): 31 to 181 s each on 16 vCPUs (AMD EPYC, AMD EPYC 9755, Intel Xeon, Intel Xeon 6975P-C).", "r²SCAN relaxation in our DFT code, 39 runs (236 to 237 atoms): 11 to 27 s each on one H100.", "relaxations with a learned potential, and not DFT, 14 runs (236 to 237 atoms): 2 to 10 s each on one shared H100.", "r²SCAN single point with a search for lower states in our DFT code, 4 runs (236 to 237 atoms): 11 to 12 s each on one H100.", "HSE06 relaxation in our DFT code, 4 runs (236 to 237 atoms): 244 to 1,183 s each on 16 vCPUs (AMD EPYC, Intel Xeon).", "HSE06 single point with a search for lower states in our DFT code (236 atoms): 29 s on one H200.", "HSE06 relaxation in our DFT code, 5 runs (236 to 237 atoms): 13 to 24 s each on one H100.", "HSE06 single point with a search for lower states in our DFT code, 4 runs (236 to 237 atoms): 29 to 36 s each on one H100.", "HISS single point with a search for lower states in our DFT code, 4 runs (236 to 237 atoms): 45 to 62 s each on one H100.", "HISS single point with a search for lower states in our DFT code (236 atoms): 48 s on one H200.", "TASK single point with a search for lower states in our DFT code, 4 runs (236 to 237 atoms): 11 to 15 s each on one H100.", "TASK single point with a search for lower states in our DFT code (236 atoms): 90 s on 16 vCPUs (AMD EPYC).", "r²SCAN displacements of hydrogen in our DFT code (237 atoms): 168 s on 16 vCPUs (Intel Xeon 6975P-C).", "HSE06 single point with a search for lower states in our DFT code, 3 runs (237 atoms): 713 to 1,080 s each on 32 vCPUs (Intel Xeon)."]}